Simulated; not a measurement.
{"material": "EuSi₂ on O-terminated diamond(111)", "family": "contacts to diamond", "design": {"semiconductor": "diamond", "face": "(111)", "contact": "EuSi2", "termination": "O"}, "name": "EuSi₂ on O-terminated diamond(111)", "semiconductor": "diamond", "semiconductor_face": "(111)", "contact": "EuSi2", "contact_structure": "ThSi₂ type", "contact_space_group": "I4_1/amd", "spin": "collinear, started from parallel moments", "terminating_element": "O", "segregated_element": null, "method": "Periodic cells of alternating semiconductor and contact, each with two interfaces and its own orientation of the contact, which takes the strain. The learned potential PET-MAD chose each cell's endings and arrangement. Our DFT code then relaxed all but the semiconductor's middle in r²SCAN (PAW, 480 eV). A barrier joins r²SCAN's Fermi level to the bulk's HSE06 band edges through the electrostatic potential in that middle, with spin–orbit coupling in the valence edge. It and the interface energy are means of the cell's two interfaces. The interface energy is against the bulk semiconductor and the strained contact, whose strain energy is r²SCAN's, at the chemical potentials given, which are in the middle of any range that is left free, and against the pure element for any added atoms. What any stress in that crystal adds to their difference is taken out. The comparison with measurements doesn't test that strain energy. The interface energy with no reservoir has each cell at the potentials that favour it least, of those that the two crystals allow. A relaxation has settled once its forces are under 0.12 eV/Å and the next step promises under 0.03 eV, or once they are under 0.35 eV/Å and two steps have gained under 0.03 eV.", "check_against_measurements": {"summary": "This method failed its comparison with measurements on such contacts. Against published hole barriers of 38 contacts on bare or terminated diamond, it was 0.62 eV off (root mean square), and 0.31 eV too high on average. The difference between two contacts or terminations was 0.66 eV off, which ties with the 0.67 eV of predicting none. Compounds and interface energies are unchecked. That comparison came before terminated faces were made to keep their order, and a rerun of most of those cases was no better. The calculated gap is 5.30 eV, against a measured 5.47 (as quoted by Baumann and Nemanich, Journal of Applied Physics 83, 2072, 1998). So these values are this method's, and aren't known to be a real contact's.", "properties": {}}, "notes": ["with one cell, the barrier is that of the arrangement found, and another search could give a different one", "the interface energy includes the added atoms' binding, against their own gas or crystal, so it can be negative", "every interface is clean and at 0 K; the search lets the outer 3 to 4 Å of each crystal mix, which for a reactive metal can take up most or all of the contact, as that may be only 11 Å thick", "the search is short and can miss the lowest arrangement, and the barriers have no image lowering or band bending", "the k-mesh is shifted to leave out the zone's centre, so states at a band's very edge aren't sampled; a negative barrier means that the Fermi level lies in the band, and its size is rough", "VASP supplied the band edges' small steps from the k-mesh to the true extrema, and the spin–orbit shift", "the learned potential was given Sr in place of Eu", "each face has one terminating atom for each of its outer atoms, and the search favoured arrangements that keep that layer on it under the contact"], "electron_barrier_eV": 2.57, "hole_barrier_eV": 2.72, "hse06_band_gap_eV": 5.3, "interface_energy_J_per_m2": -5.88, "interface_energy_with_no_reservoir_J_per_m2": -5.88, "values_are": "means over the cells", "cells_without_a_result": 0, "barrier_standard_error_eV": 0.52, "barrier_standard_error_is": "from the 0.52 eV by which such a contact's cells usually scatter", "chemical_potentials_against_the_elements_eV": {"C": 0.0, "Eu": -0.88, "Si": -0.44}, "cells": [{"contact_face": "(001)", "contact_strains_percent": [2.1, -1.7], "area_angstrom2": 54.9, "formula": "C200Eu12O20Si24", "electron_barrier_eV": 2.57, "hole_barrier_eV": 2.72, "interface_energy_J_per_m2": -5.88, "k_mesh": [6, 2, 1], "largest_force_eV_per_angstrom": 0.211, "relaxation_settled": true, "thickest_mixed_layer_angstrom": 0.0, "contact_atoms": 36, "contact_atoms_over_3.6_angstrom_from_the_semiconductors": 28, "structure_from_the_learned_potential": {"lattice_angstrom": [[0.0, 4.361, 0.0], [-12.589, 0.0, 0.0], [-4.224, -1.586, 36.048]], "species": ["Si", "Si", "Si", "Eu", "Eu", "Eu", "Si", "Si", "Si", "O", "O", "O", "O", "O", "O", "O", "O", "O", "O", "C", "C", "C", "C", "C", "C", "C", "C", "C", "C", "C", "C", "C", "C", "C", "C", "C", "C", "C", "C", "C", "C", "C", "C", "C", "C", "C", "C", "C", "C", "C", "C", "C", "C", "C", "C", "C", "C", "C", "C", "C", "C", "C", "C", "C", "C", "C", "C", "C", "C", "C", "C", "C", "C", "C", "C", "C", "C", "C", "C", "C", "C", "C", "C", "C", "C", "C", "C", "C", "C", "C", "C", "C", "C", "C", "C", "C", "C", "C", "C", "C", "C", "C", "C", "C", "C", "C", "C", "C", "C", "C", "C", "C", "C", "C", "C", "C", "C", "C", "C", "C", "C", "C", "C", "C", "C", "C", "C", "C", "C", "C", "C", "C", "C", "C", "C", "C", "C", "C", "C", "C", "C", "C", "C", "C", "C", "C", "C", "C", "C", "C", "C", "C", "C", "C", "C", "C", "C", "C", "C", "C", "C", "C", "C", "C", "C", "C", "C", "C", "C", "C", "C", "C", "C", "C", "C", "C", "C", "C", "C", "C", "C", "C", "C", "C", "C", "C", "C", "C", "C", "C", "C", "C", "C", "C", "C", "C", "C", "C", "C", "C", "C", "C", "C", "C", "C", "C", "C", "C", "C", "C", "C", "C", "C", "C", "C", "C", "C", "C", "C", "O", "O", "O", "O", "O", "O", "O", "O", "O", "O", "Si", "Si", "Si", "Eu", "Eu", "Eu", "Si", "Si", "Si", "Si", "Si", "Si", "Eu", "Eu", "Eu", "Si", "Si", "Si", "Si", "Si", "Si", "Eu", "Eu", "Eu", "Si", "Si", "Si"], "cartesian_positions_angstrom": [[-7.542, 3.298, -15.002], [-3.399, 3.351, -14.976], [-11.682, 3.347, -14.978], [-5.482, 1.171, -13.957], [-9.609, 1.163, -13.958], [-1.252, 1.13, -13.77], [-7.554, 3.023, -12.705], [-3.652, 3.535, -12.674], [-11.456, 3.538, -12.675], [-4.974, 4.307, -11.981], [-10.132, 4.307, -11.98], [-8.785, 2.223, -11.962], [-6.321, 2.226, -11.963], [-7.56, 0.09, -11.964], [-3.799, 2.108, -11.944], [-11.313, 2.111, -11.947], [-0.024, 0.011, -11.936], [-2.496, 0.009, -11.935], [-1.259, 2.244, -11.914], [-1.264, 2.196, -10.575], [-5.027, 4.347, -10.543], [-10.088, -0.01, -10.541], [-8.809, 2.191, -10.528], [-6.297, 2.191, -10.528], [-7.556, 0.021, -10.531], [-11.34, 2.174, -10.514], [-3.778, 2.165, -10.51], [-0.008, 0.005, -10.511], [-2.514, -0.001, -10.51], [-6.29, 0.73, -10.044], [-8.823, 0.731, -10.047], [-10.076, 2.901, -10.021], [-1.262, 0.728, -10.019], [-11.334, 0.73, -10.013], [-5.035, 2.901, -10.016], [-7.552, 2.918, -10.008], [-3.779, 0.72, -10.013], [-0.008, 2.911, -10.006], [-2.522, 2.904, -10.005], [-6.296, 0.73, -8.483], [-8.822, 0.729, -8.488], [-7.556, 2.912, -8.473], [-10.073, 2.914, -8.474], [-1.257, 0.722, -8.475], [-11.328, 0.726, -8.471], [-3.782, 0.727, -8.473], [0.001, 2.911, -8.469], [-5.04, 2.906, -8.471], [-2.527, 2.902, -8.469], [-7.561, 1.455, -7.971], [-8.814, 3.639, -7.959], [-6.296, 3.637, -7.96], [-10.071, 1.461, -7.963], [-5.04, 1.452, -7.958], [-2.518, 1.446, -7.958], [0.0, 1.455, -7.962], [-11.33, 3.637, -7.95], [-3.782, 3.636, -7.953], [-1.266, 3.63, -7.956], [-8.81, 3.638, -6.417], [-7.556, 1.454, -6.425], [-6.295, 3.639, -6.419], [-11.333, 3.641, -6.413], [-10.074, 1.46, -6.423], [-0.001, 1.454, -6.421], [-2.518, 1.45, -6.419], [-3.777, 3.629, -6.416], [-1.261, 3.626, -6.418], [-5.04, 1.454, -6.417], [-7.552, 4.364, -5.908], [-10.07, 4.367, -5.906], [-8.815, 2.182, -5.907], [-5.033, -0.001, -5.908], [-0.008, 4.362, -5.902], [-6.298, 2.184, -5.907], [-1.261, 2.174, -5.903], [-11.333, 2.185, -5.908], [-2.518, -0.004, -5.902], [-3.777, 2.177, -5.905], [-7.559, 4.363, -4.369], [-5.035, -0.001, -4.368], [-10.072, -0.001, -4.365], [-1.257, 2.177, -4.364], [-12.584, 0.002, -4.365], [-8.81, 2.181, -4.366], [-11.33, 2.184, -4.37], [-6.298, 2.175, -4.367], [-3.779, 2.181, -4.369], [-2.519, -0.004, -4.363], [-3.776, 0.728, -3.855], [-5.039, 2.904, -3.853], [-1.258, 0.72, -3.854], [-2.519, 2.905, -3.852], [-11.328, 0.731, -3.853], [-0.0, 2.911, -3.852], [-8.815, 0.728, -3.852], [-10.07, 2.907, -3.852], [-6.296, 0.721, -3.851], [-7.552, 2.909, -3.853], [-3.777, 0.727, -2.313], [-5.036, 2.907, -2.313], [-1.259, 0.727, -2.313], [-2.518, 2.907, -2.313], [-11.33, 0.727, -2.313], [0.0, 2.907, -2.313], [-8.812, 0.727, -2.313], [-10.071, 2.907, -2.313], [-6.294, 0.727, -2.313], [-7.553, 2.907, -2.313], [-2.518, 1.454, -1.799], [-3.777, 3.634, -1.799], [0.0, 1.454, -1.799], [-1.259, 3.634, -1.799], [-10.071, 1.454, -1.799], [-11.33, 3.634, -1.799], [-7.553, 1.454, -1.799], [-8.812, 3.634, -1.799], [-5.036, 1.454, -1.799], [-6.294, 3.634, -1.799], [-2.518, 1.454, -0.257], [-3.777, 3.634, -0.257], [0.0, 1.454, -0.257], [-1.259, 3.634, -0.257], [-10.071, 1.454, -0.257], [-11.33, 3.634, -0.257], [-7.553, 1.454, -0.257], [-8.812, 3.634, -0.257], [-5.036, 1.454, -0.257], [-6.294, 3.634, -0.257], [-1.259, 2.18, 0.257], [-2.518, 4.361, 0.257], [-11.33, 2.18, 0.257], [0.0, 4.361, 0.257], [-8.812, 2.18, 0.257], [-10.071, 4.361, 0.257], [-6.294, 2.18, 0.257], [-7.553, 4.361, 0.257], [-3.777, 2.18, 0.257], [-5.036, 4.361, 0.257], [-1.259, 2.18, 1.799], [-2.518, 4.361, 1.799], [-11.33, 2.18, 1.799], [0.0, 4.361, 1.799], [-8.812, 2.18, 1.799], [-10.071, 4.361, 1.799], [-6.294, 2.18, 1.799], [-7.553, 4.361, 1.799], [-3.777, 2.18, 1.799], [-5.036, 4.361, 1.799], [0.0, 2.907, 2.313], [-1.259, 0.727, 2.313], [-10.071, 2.907, 2.313], [-11.33, 0.727, 2.313], [-7.553, 2.907, 2.313], [-8.812, 0.727, 2.313], [-5.036, 2.907, 2.313], [-6.294, 0.727, 2.313], [-2.518, 2.907, 2.313], [-3.777, 0.727, 2.313], [-0.008, 2.902, 3.855], [-1.265, 0.732, 3.852], [-10.073, 2.906, 3.852], [-11.329, 0.724, 3.853], [-7.552, 2.905, 3.851], [-8.821, 0.724, 3.855], [-5.038, 2.909, 3.851], [-6.295, 0.729, 3.857], [-2.52, 2.913, 3.851], [-3.778, 0.728, 3.85], [-11.334, 3.63, 4.36], [-0.001, 1.448, 4.362], [-5.034, 1.456, 4.359], [-10.073, 1.455, 4.372], [-8.811, 3.627, 4.366], [-6.296, 3.634, 4.369], [-3.781, 3.636, 4.365], [-7.56, 1.451, 4.371], [-2.523, 1.46, 4.36], [-1.262, 3.641, 4.362], [-11.334, 3.638, 5.897], [-10.08, 1.453, 5.91], [-3.781, 3.637, 5.901], [-5.04, 1.455, 5.898], [-12.588, 1.458, 5.9], [-1.262, 3.632, 5.899], [-2.52, 1.452, 5.897], [-8.817, 3.631, 5.908], [-6.298, 3.633, 5.911], [-7.555, 1.458, 5.919], [-10.074, 4.359, 6.417], [-2.52, -0.0, 6.413], [-11.334, 2.189, 6.416], [-3.78, 2.182, 6.406], [-12.594, 4.363, 6.411], [-7.559, 4.359, 6.42], [-5.039, 0.003, 6.416], [-1.262, 2.179, 6.415], [-8.825, 2.177, 6.428], [-6.289, 2.18, 6.432], [-2.525, -0.001, 7.95], [-7.555, 4.353, 7.956], [-12.594, 4.362, 7.949], [-3.777, 2.183, 7.944], [-11.341, 2.186, 7.954], [-1.263, 2.182, 7.958], [-10.081, 4.362, 7.961], [-5.031, 0.002, 7.96], [-8.822, 2.18, 7.986], [-6.288, 2.174, 7.987], [-2.516, 2.905, 8.449], [-0.014, 2.909, 8.452], [-3.777, 0.745, 8.456], [-11.337, 0.743, 8.452], [-8.818, 0.717, 8.467], [-6.293, 0.715, 8.473], [-7.554, 2.887, 8.474], [-5.021, 2.914, 8.484], [-10.091, 2.915, 8.483], [-1.265, 0.717, 8.512], [-1.259, 0.664, 9.852], [-2.501, 2.897, 9.876], [-0.027, 2.899, 9.877], [-3.808, 0.797, 9.89], [-11.311, 0.801, 9.886], [-6.319, 0.685, 9.908], [-8.793, 0.682, 9.902], [-7.552, 2.824, 9.909], [-4.974, 2.955, 9.925], [-10.136, 2.962, 9.922], [-3.657, 3.731, 10.619], [-11.457, 3.734, 10.616], [-7.556, 4.252, 10.648], [-1.26, 1.776, 11.708], [-9.619, 1.739, 11.901], [-5.488, 1.738, 11.907], [-11.698, 3.902, 12.927], [-3.412, 3.904, 12.929], [-7.554, 3.959, 12.952], [-1.264, 3.94, 14.071], [-9.649, 3.933, 14.12], [-5.458, 3.933, 14.127], [-11.765, 1.742, 15.223], [-7.549, 1.755, 15.266], [-3.361, 1.743, 15.226], [-1.278, 3.91, 16.389], [-9.658, 3.92, 16.425], [-5.461, 3.928, 16.434], [-1.279, 1.73, 17.569], [-9.667, 1.736, 17.573], [-5.456, 1.749, 17.615], [-3.368, 3.935, 18.771], [-11.77, 3.924, 18.731], [-7.555, 3.938, 18.774], [-1.266, 1.77, 19.875], [-9.668, 1.775, 19.875], [-5.463, 1.769, 19.931]]}, "structure_relaxed_in_r2scan": {"lattice_angstrom": [[0.0, 4.361, 0.0], [-12.589, 0.0, 0.0], [-4.224, -1.6, 35.874]], "species": ["Si", "Si", "Si", "Eu", "Eu", "Eu", "Si", "Si", "Si", "O", "O", "O", "O", "O", "O", "O", "O", "O", "O", "C", "C", "C", "C", "C", "C", "C", "C", "C", "C", "C", "C", "C", "C", "C", "C", "C", "C", "C", "C", "C", "C", "C", "C", "C", "C", "C", "C", "C", "C", "C", "C", "C", "C", "C", "C", "C", "C", "C", "C", "C", "C", "C", "C", "C", "C", "C", "C", "C", "C", "C", "C", "C", "C", "C", "C", "C", "C", "C", "C", "C", "C", "C", "C", "C", "C", "C", "C", "C", "C", "C", "C", "C", "C", "C", "C", "C", "C", "C", "C", "C", "C", "C", "C", "C", "C", "C", "C", "C", "C", "C", "C", "C", "C", "C", "C", "C", "C", "C", "C", "C", "C", "C", "C", "C", "C", "C", "C", "C", "C", "C", "C", "C", "C", "C", "C", "C", "C", "C", "C", "C", "C", "C", "C", "C", "C", "C", "C", "C", "C", "C", "C", "C", "C", "C", "C", "C", "C", "C", "C", "C", "C", "C", "C", "C", "C", "C", "C", "C", "C", "C", "C", "C", "C", "C", "C", "C", "C", "C", "C", "C", "C", "C", "C", "C", "C", "C", "C", "C", "C", "C", "C", "C", "C", "C", "C", "C", "C", "C", "C", "C", "C", "C", "C", "C", "C", "C", "C", "C", "C", "C", "C", "C", "C", "C", "C", "C", "C", "C", "C", "O", "O", "O", "O", "O", "O", "O", "O", "O", "O", "Si", "Si", "Si", "Eu", "Eu", "Eu", "Si", "Si", "Si", "Si", "Si", "Si", "Eu", "Eu", "Eu", "Si", "Si", "Si", "Si", "Si", "Si", "Eu", "Eu", "Eu", "Si", "Si", "Si"], "cartesian_positions_angstrom": [[-7.544, 3.344, -14.988], [-3.411, 3.344, -14.961], [-11.674, 3.346, -14.965], [-5.506, 1.166, -13.994], [-9.581, 1.157, -14.0], [-1.255, 1.128, -13.783], [-7.549, 3.014, -12.739], [-3.696, 3.546, -12.718], [-11.411, 3.546, -12.719], [-4.989, 4.321, -11.96], [-10.117, 4.321, -11.964], [-8.787, 2.222, -11.955], [-6.318, 2.22, -11.952], [-7.553, 0.068, -11.944], [-3.804, 2.13, -11.932], [-11.298, 2.131, -11.934], [-0.003, -0.002, -11.942], [-2.512, -0.005, -11.943], [-1.259, 2.211, -11.914], [-1.257, 2.181, -10.58], [-5.024, 4.358, -10.54], [-10.083, -0.001, -10.543], [-8.809, 2.189, -10.535], [-6.297, 2.187, -10.534], [-7.553, 0.013, -10.535], [-11.328, 2.173, -10.523], [-3.777, 2.17, -10.52], [-0.004, -0.004, -10.528], [-2.508, -0.005, -10.529], [-6.29, 0.73, -10.038], [-8.815, 0.73, -10.04], [-10.069, 2.908, -10.019], [-1.257, 0.722, -10.028], [-11.333, 0.73, -10.015], [-5.037, 2.905, -10.019], [-7.553, 2.914, -10.01], [-3.77, 0.725, -10.016], [0.0, 2.903, -10.014], [-2.516, 2.902, -10.016], [-6.29, 0.729, -8.484], [-8.816, 0.731, -8.484], [-7.552, 2.911, -8.474], [-10.069, 2.911, -8.475], [-1.256, 0.724, -8.482], [-11.33, 0.727, -8.475], [-3.773, 0.725, -8.477], [-0.001, 2.905, -8.478], [-5.034, 2.909, -8.476], [-2.515, 2.903, -8.479], [-7.552, 1.455, -7.968], [-8.81, 3.638, -7.965], [-6.292, 3.637, -7.964], [-10.071, 1.456, -7.964], [-5.033, 1.453, -7.966], [-2.514, 1.451, -7.963], [0.0, 1.454, -7.961], [-11.332, 3.634, -7.964], [-3.772, 3.633, -7.964], [-1.258, 3.632, -7.965], [-8.811, 3.638, -6.424], [-7.553, 1.455, -6.424], [-6.294, 3.633, -6.422], [-11.331, 3.636, -6.425], [-10.069, 1.455, -6.422], [-0.001, 1.453, -6.42], [-2.515, 1.451, -6.422], [-3.775, 3.63, -6.424], [-1.26, 3.634, -6.426], [-5.036, 1.452, -6.425], [-7.551, 4.363, -5.91], [-10.071, 4.361, -5.91], [-8.811, 2.184, -5.91], [-5.033, -0.002, -5.911], [-0.003, 4.359, -5.908], [-6.293, 2.179, -5.909], [-1.259, 2.182, -5.909], [-11.33, 2.183, -5.91], [-2.518, -0.002, -5.908], [-3.776, 2.177, -5.909], [-7.551, 4.362, -4.367], [-5.032, -0.001, -4.37], [-10.072, 0.003, -4.369], [-1.259, 2.181, -4.368], [-12.588, -0.0, -4.367], [-8.811, 2.183, -4.368], [-11.329, 2.181, -4.368], [-6.292, 2.18, -4.367], [-3.775, 2.178, -4.367], [-2.518, -0.0, -4.368], [-3.776, 0.726, -3.853], [-5.033, 2.907, -3.854], [-1.259, 0.727, -3.855], [-2.518, 2.908, -3.854], [-11.33, 0.728, -3.853], [0.0, 2.907, -3.854], [-8.812, 0.728, -3.856], [-10.071, 2.91, -3.855], [-6.29, 0.725, -3.856], [-7.55, 2.907, -3.855], [-3.777, 0.727, -2.313], [-5.036, 2.907, -2.313], [-1.259, 0.727, -2.313], [-2.518, 2.907, -2.313], [-11.33, 0.727, -2.313], [0.0, 2.907, -2.313], [-8.812, 0.727, -2.313], [-10.071, 2.907, -2.313], [-6.294, 0.727, -2.313], [-7.553, 2.907, -2.313], [-2.518, 1.454, -1.799], [-3.777, 3.634, -1.799], [0.0, 1.454, -1.799], [-1.259, 3.634, -1.799], [-10.071, 1.454, -1.799], [-11.33, 3.634, -1.799], [-7.553, 1.454, -1.799], [-8.812, 3.634, -1.799], [-5.036, 1.454, -1.799], [-6.294, 3.634, -1.799], [-2.518, 1.454, -0.257], [-3.777, 3.634, -0.257], [0.0, 1.454, -0.257], [-1.259, 3.634, -0.257], [-10.071, 1.454, -0.257], [-11.33, 3.634, -0.257], [-7.553, 1.454, -0.257], [-8.812, 3.634, -0.257], [-5.036, 1.454, -0.257], [-6.294, 3.634, -0.257], [-1.259, 2.18, 0.257], [-2.518, 4.361, 0.257], [-11.33, 2.18, 0.257], [0.0, 4.361, 0.257], [-8.812, 2.18, 0.257], [-10.071, 4.361, 0.257], [-6.294, 2.18, 0.257], [-7.553, 4.361, 0.257], [-3.777, 2.18, 0.257], [-5.036, 4.361, 0.257], [-1.259, 2.18, 1.799], [-2.518, 4.361, 1.799], [-11.33, 2.18, 1.799], [0.0, 4.361, 1.799], [-8.812, 2.18, 1.799], [-10.071, 4.361, 1.799], [-6.294, 2.18, 1.799], [-7.553, 4.361, 1.799], [-3.777, 2.18, 1.799], [-5.036, 4.361, 1.799], [0.0, 2.907, 2.313], [-1.259, 0.727, 2.313], [-10.071, 2.907, 2.313], [-11.33, 0.727, 2.313], [-7.553, 2.907, 2.313], [-8.812, 0.727, 2.313], [-5.036, 2.907, 2.313], [-6.294, 0.727, 2.313], [-2.518, 2.907, 2.313], [-3.777, 0.727, 2.313], [0.002, 2.909, 3.854], [-1.258, 0.727, 3.853], [-10.071, 2.91, 3.854], [-11.328, 0.728, 3.854], [-7.552, 2.909, 3.852], [-8.81, 0.725, 3.856], [-5.041, 2.908, 3.854], [-6.296, 0.73, 3.856], [-2.518, 2.91, 3.855], [-3.781, 0.726, 3.855], [-11.328, 3.636, 4.371], [0.0, 1.455, 4.368], [-5.038, 1.456, 4.374], [-10.068, 1.456, 4.367], [-8.81, 3.631, 4.368], [-6.297, 3.636, 4.368], [-3.781, 3.632, 4.369], [-7.555, 1.459, 4.371], [-2.518, 1.454, 4.367], [-1.257, 3.635, 4.37], [-11.331, 3.634, 5.911], [-10.073, 1.456, 5.908], [-3.776, 3.638, 5.909], [-5.036, 1.458, 5.916], [-12.59, 1.453, 5.91], [-1.262, 3.636, 5.911], [-2.516, 1.459, 5.909], [-8.812, 3.63, 5.908], [-6.295, 3.633, 5.909], [-7.554, 1.454, 5.916], [-10.068, 4.361, 6.417], [-2.519, 0.006, 6.427], [-11.332, 2.181, 6.425], [-3.775, 2.186, 6.424], [-12.589, 4.36, 6.427], [-7.554, 4.359, 6.42], [-5.039, 0.001, 6.421], [-1.257, 2.183, 6.436], [-8.817, 2.178, 6.433], [-6.293, 2.182, 6.436], [-2.519, 0.006, 7.965], [-7.553, 4.354, 7.956], [-12.589, 4.367, 7.965], [-3.771, 2.184, 7.964], [-11.336, 2.184, 7.964], [-1.258, 2.186, 7.982], [-10.07, 4.365, 7.96], [-5.037, 0.006, 7.965], [-8.817, 2.176, 7.988], [-6.29, 2.18, 7.992], [-2.51, 2.914, 8.478], [-0.006, 2.914, 8.48], [-3.779, 0.74, 8.471], [-11.328, 0.739, 8.468], [-8.809, 0.718, 8.481], [-6.299, 0.721, 8.483], [-7.556, 2.896, 8.482], [-5.022, 2.914, 8.489], [-10.083, 2.914, 8.485], [-1.259, 0.725, 8.53], [-1.26, 0.694, 9.865], [-2.511, 2.913, 9.891], [-0.007, 2.914, 9.893], [-3.802, 0.78, 9.882], [-11.305, 0.78, 9.88], [-6.317, 0.685, 9.903], [-8.792, 0.684, 9.9], [-7.553, 2.84, 9.89], [-4.986, 2.945, 9.911], [-10.12, 2.946, 9.906], [-3.693, 3.724, 10.666], [-11.411, 3.724, 10.665], [-7.557, 4.254, 10.684], [-1.262, 1.779, 11.733], [-9.598, 1.743, 11.942], [-5.522, 1.75, 11.948], [-11.693, 3.925, 12.908], [-3.43, 3.923, 12.913], [-7.559, 3.924, 12.934], [-1.274, 3.944, 14.022], [-9.646, 3.924, 14.094], [-5.473, 3.942, 14.108], [-11.761, 1.747, 15.167], [-7.552, 1.746, 15.221], [-3.378, 1.752, 15.174], [-1.281, 3.908, 16.326], [-9.667, 3.928, 16.39], [-5.452, 3.934, 16.412], [-1.287, 1.735, 17.411], [-9.66, 1.741, 17.432], [-5.458, 1.761, 17.498], [-3.361, 3.917, 18.65], [-11.775, 3.923, 18.601], [-7.567, 3.922, 18.656], [-1.266, 1.727, 19.716], [-9.682, 1.746, 19.728], [-5.465, 1.724, 19.802]]}}], "notes_on_the_results": {"notes": ["the learned potential has this contact's own cell up to 5% from r²SCAN's, so its choice of cells is less sure", "the learned potential has no spin; in r²SCAN the moments were started parallel, and some may have turned over; no other start was tried, though another order may lie lower, and the real crystal may be antiferromagnetic or nonmagnetic"]}, "run_times": ["structure search with the learned potential PET-MAD, 2 runs (192 to 256 atoms): 715 to 1,254 s each on 16 vCPUs (Intel Xeon).", "r²SCAN relaxation in our DFT code (256 atoms): 1,243 s on 16 vCPUs (AMD EPYC).", "r²SCAN single point in our DFT code (256 atoms): 3,915 s on 16 vCPUs (Intel Xeon).", "r²SCAN relaxation of the bulk contact, strained and unstrained, in our DFT code (6 atoms): 194 s on 4 vCPUs (AMD EPYC)."]}